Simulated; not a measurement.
{"formula": "SeBr2", "space_group": "Fd-3m", "property": "electric field gradients and quadrupole couplings", "method": {"name": "r²SCAN+rVV10", "program": "dft", "known_error": "In our tests on 74 crystals, 83 quadrupole couplings of various elements lay typically 10% from the measured ones, and within 25% four times in five, though small ones can be far off."}, "notes": ["The gradients are for atoms at rest. Vzz is the tensor's principal value of largest size. A coupling is the size of eQVzz/h, for the isotope's tabulated quadrupole moment Q (Stone, IAEA, INDC(NDS)-0833, 2021)."], "caution": "The crystal's structure or ground state is in some doubt; see the notes after the results.", "structure": {"origin_choice": 2, "cell": {"a": 11.889}, "sites": [["Se", "8a", 0.125, 0.125, 0.125], ["Br", "16c", 0, 0, 0]], "relaxed_in": "r²SCAN+rVV10", "starting_structure": "a calculated one from the Open Quantum Materials Database"}, "values": {"sites": {"Se": {"Vzz_1e21_V_per_m2": 0.0}, "Br": {"Vzz_1e21_V_per_m2": 87.0, "asymmetry": 0.0, "Vzz_axis": "along ⟨111⟩ (towards a neighbouring Se)", "isotope": "79Br", "quadrupole_coupling_size_MHz": 650, "highest_NQR_line_MHz": 325}}}, "ground_state": {"method": "r²SCAN+rVV10", "program": "dft", "energy_above_hull_meV_per_atom": 233, "magnetic_order": "none"}, "notes_on_the_results": {"notes": ["Among the atoms of Br, Vzz lies along 4 different directions.", "By Löwdin's projections, Br's p orbital along the axis of Vzz holds 1.19 electrons, and the two across it 1.95 each on average. These counts move charge from anions to cations, so they compare only between sites with like neighbours, and to about 0.03 electron. In our tests such counts followed large changes of a gradient, but not always those of about 10%.", "The remaining notes are on the crystal's structure and ground state.", "Another structure of this formula, one from the Materials Project in space group P4_2/mnm, whose strongest bonds, judged by their lengths, form chains, lies 75 meV per atom below the crystal.", "In our runs, under 1% of the halogen-rich crystals that began from a measured structure were metals without moments. So the real crystal may distort, split its valences or take moments, and have a gap, though HSE06 seldom opened one in such a metal's own structure."]}, "run_times": {"this_property": ["r²SCAN+rVV10 single point with electric field gradients (6 atoms, 1,024 k-points): 8 s on 16 vCPUs (Intel Xeon).", "r²SCAN+rVV10 single point with electric field gradients (6 atoms, 8×8×8 k-mesh): 21 s on 4 vCPUs (Intel Xeon).", "r²SCAN+rVV10 single point (6 atoms, 6×6×6 k-mesh): 22 s on 4 vCPUs (Intel Xeon).", "Together these used 5.0 vCPU-minutes."]}}